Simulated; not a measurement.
{"formula": "Li6Si2O7", "space_group": "P-42_1m", "property": "dielectric response", "method": {"name": "r²SCAN perturbation theory, at 0 K", "program": "dft", "known_error": "In our tests against measurements, in r²SCAN, electronic permittivities of main-group and closed-shell compounds were typically 4% too high (65 crystals), and static ones under 20 were 4% off (85, mostly measured at room temperature)."}, "notes": ["The indices and the reflectance, at normal incidence, hold well below the gap and above the vibrations, and the polarisability is by Clausius and Mossotti's relation. A single permittivity is a mean over directions, and the single index and the reflectance follow from the mean electronic permittivity. The principal indices are listed lowest first, and the birefringence is their spread.", "Tensors have x along a and y in the plane of a and b, and a Born tensor is that of the atom at its site's listed position, with a row for each direction of the field. An element's sites are numbered in the structure's order.", "The listed frequencies are harmonic, at Γ and transverse, with each degenerate set given once. Stability away from Γ wasn't calculated.", "The static permittivity is for a cell that keeps its shape, so it leaves out any part from a piezoelectric strain.", "The remaining notes are on the crystal's structure and ground state.", "The gap in r²SCAN is typically 20 to 30% too narrow, by our tests."], "values": {"static_permittivity": 7.64, "electronic_permittivity": 2.56, "ionic_permittivity": 5.07, "refractive_index": 1.6, "principal_refractive_indices": [1.599, 1.599, 1.606], "birefringence": 0.007, "reflectance_below_the_gap": 0.053, "electronic_polarisability_Å3_per_formula_unit": 11.7, "static_permittivity_tensor": [[7.52, 0, 0], [0, 7.52, 0], [0, 0, 7.87]], "electronic_permittivity_tensor": [[2.56, 0, 0], [0, 2.56, 0], [0, 0, 2.58]], "born_charges_e": [{"site": "Li1", "mean": 1.08, "tensor": [[1.11, 0.09, 0.01], [0.09, 1.11, 0.01], [-0.02, -0.02, 1.02]]}, {"site": "Li2", "mean": 1.02, "tensor": [[0.99, -0.04, -0.01], [0.02, 1.02, 0.01], [-0.01, 0.05, 1.05]]}, {"site": "Si", "mean": 2.85, "tensor": [[2.87, 0.15, 0], [0.15, 2.87, 0], [0.11, 0.11, 2.81]]}, {"site": "O1", "mean": -1.82, "tensor": [[-1.97, 0.83, 0], [0.83, -1.97, 0], [0, 0, -1.54]]}, {"site": "O2", "mean": -1.66, "tensor": [[-1.44, 0.03, -0.04], [0.03, -1.44, -0.04], [-0.08, -0.08, -2.12]]}, {"site": "O3", "mean": -1.7, "tensor": [[-1.5, -0.09, 0.07], [-0.15, -2.07, 0.26], [0.05, 0.22, -1.52]]}], "infrared_active_frequencies_cm-1": [132, 156, 196, 219, 236, 273, 283, 290, 307, 310, 330, 330, 344, 376, 402, 424, 425, 429, 443, 465, 492, 497, 551, 576, 600, 608, 632, 683, 862, 892, 900, 963, 980, 1009], "permittivity_that_each_adds": [0.03, 0.1, 0.44, 0.49, 0.05, 0.17, 0.11, 0.03, 0.0, 0.1, 1.17, 0.31, 0.07, 0.29, 0.47, 0.01, 0.01, 0.0, 0.03, 0.05, 0.0, 0.44, 0.13, 0.0, 0.03, 0.04, 0.03, 0.02, 0.07, 0.05, 0.07, 0.11, 0.09, 0.06], "other_optical_frequencies_cm-1": [179, 181, 212, 232, 246, 255, 260, 291, 295, 334, 339, 339, 366, 382, 393, 400, 472, 476, 477, 482, 494, 517, 537, 578, 610, 641, 669, 897, 969, 1007, 1065], "highest_polar_longitudinal_frequency_cm-1": 1073}, "structure": {"cell": {"a": 7.693, "c": 4.83}, "sites": [["Li", "4e", 0.1109, 0.6109, 0.1854], ["Li", "8f", 0.0827, 0.136, 0.2036], ["Si", "4e", 0.3558, 0.8558, 0.3212], ["O", "2c", 0, 0.5, 0.8157], ["O", "4e", 0.3692, 0.8692, 0.656], ["O", "8f", 0.0985, 0.1635, 0.7897]], "relaxed_in": "r²SCAN", "starting_structure": "a measured one from the Crystallography Open Database"}, "ground_state": {"method": "r²SCAN", "program": "dft", "energy_above_hull_meV_per_atom": 16, "magnetic_order": "none"}, "notes_on_the_results": {"notes": ["Of the 5.07 that the ions add to the mean permittivity, 1.17 comes from the vibration at 330 cm⁻¹ (kinetic energy 54% Li and 38% O), 0.49 from that at 219 cm⁻¹ (63% Li and 32% O) and 0.47 from that at 402 cm⁻¹ (62% Li and 33% O). The lowest vibration that adds 0.1 or more is at 196 cm⁻¹ (50% O, 34% Li and 16% Si), and adds 0.44. The polar vibrations' mean frequency, weighted by what each adds and taken over inverse squares, is 305 cm⁻¹.", "The lowest optical vibration's kinetic energy is 86% O, and the highest one's 59% O and 40% Si."]}, "run_times": {"this_property": ["r²SCAN DFPT Γ-point phonons, permittivity and Born charges with their ground state (30 atoms, 45 k-points, further k-points of its own for the field's response): 2.9 min on 4 vCPUs (Intel Xeon 6975P-C)."]}}